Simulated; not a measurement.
{"formula": "Bi3O3(PO4)", "space_group": "C2/m", "property": "spin–orbit splittings at the band edges", "method": {"name": "r²SCAN with spin–orbit coupling", "program": "dft", "known_error": "In our tests on 11 semiconductors with no atom heavier than tellurium, r²SCAN's split-off energies were typically 5% under the measured ones (in Carrier and Wei, arXiv:cond-mat/0403409), while its gaps are usually too narrow, and its spin splittings have had only one test against measurement (Sakano et al., arXiv:1205.3005)."}, "notes": ["The bands, and so the gap, were made self-consistent with spin–orbit coupling, with no atom moved.", "The crystal has an inversion, which with time reversal keeps every level twofold, so no band's spins are split.", "Coordinates of k are in the reciprocal axes of the conventional cell.", "The remaining notes are on the crystal's structure and ground state.", "With spin–orbit coupling a gap in r²SCAN is usually too narrow, so it needn't be nearer the real one than the gap without."], "caution": "The crystal's structure or ground state is in some doubt; see the notes after the results.", "structure": {"cell": {"a": 12.803, "b": 13.483, "c": 11.868, "beta": 108.93}, "sites": [["Bi", "4g", 0, 0.1723, 0], ["Bi", "8j", 0.0027, 0.1663, 0.3129], ["Bi", "8j", 0.1492, 0.3383, 0.5539], ["Bi", "8j", 0.1755, 0.3432, 0.2305], ["Bi", "8j", 0.1738, 0.3464, 0.8944], ["P", "4i", 0.178, 0, 0.8761], ["P", "4i", 0.162, 0, 0.2582], ["P", "4i", 0.4798, 0, 0.6753], ["O", "4h", 0, 0.2332, 0.5], ["O", "4i", 0.1077, 0, 0.3573], ["O", "4i", 0.173, 0, 0.7448], ["O", "4i", 0.2998, 0, 0.9599], ["O", "4i", 0.2883, 0, 0.3136], ["O", "4i", 0.3527, 0, 0.6405], ["O", "4i", 0.4643, 0, 0.1893], ["O", "8j", -0.0043, 0.2752, 0.1632], ["O", "8j", 0.0091, 0.4039, 0.6207], ["O", "8j", 0.1227, 0.0955, 0.9002], ["O", "8j", 0.1267, 0.0956, 0.1841], ["O", "8j", 0.1688, 0.2483, 0.7208], ["O", "8j", 0.169, 0.2663, 0.0556], ["O", "8j", 0.1644, 0.2492, 0.3812]], "relaxed_in": "r²SCAN", "starting_structure": "a calculated one from the Alexandria database"}, "values": {"r²SCAN_gap_without_the_coupling_eV": 2.79, "r²SCAN_gap_with_the_coupling_eV": 2.31, "valence_top_at": "zone-boundary point k = (0, 0, 0.5)", "conduction_bottom_at": "zone-boundary point k = (0, 1, 0)", "valence_spin_splitting_meV": 0, "valence_spin_splitting_coefficient_α_eV_Å": 0, "conduction_spin_splitting_meV": 0, "conduction_spin_splitting_coefficient_α_eV_Å": 0}, "ground_state": {"method": "r²SCAN", "program": "dft", "energy_above_hull_meV_per_atom": 0, "magnetic_order": "none"}, "notes_on_the_results": {"notes": ["Without the coupling, neither edge is a threefold level that lies clear of the other bands, so no split-off energy is given.", "The remaining notes are on the crystal's structure and ground state.", "The crystal's relaxation moved far from the starting structure.", "The ground state's band edges weren't searched for again with spin–orbit coupling, so its gap with that may be too wide.", "Without spin–orbit coupling, a wide gap in r²SCAN of an oxide of Bi is typically within about 10% of the measured edge of absorption."]}, "run_times": {"this_property": ["r²SCAN+SOC single point with band energies (66 atoms, 12 k-points, with a search for the band edges over many further k-points): 84 s on 16 vCPUs (Intel Xeon)."]}}